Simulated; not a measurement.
{"formula": "Y2Ni4In3", "space_group": "Cmce", "property": "relaxed structure and formation energy", "method": {"name": "r²SCAN", "program": "dft", "known_error": "On alloys and other crystals with few anions or none in our tests, it missed measured formation enthalpies by 0.05 eV per atom and volumes by 1.5% on average. Its competing phases and elements may have used any of our builds. Put on one zero, their energies agreed within 0.13 meV per atom in nine of ten, but about one magnetic run in fifty ended in another state."}, "notes": ["The hull is built from a list of measured and predicted phases of these elements, in the same method. Most of those were relaxed by a learned potential and then loosely by DFT, which in a few left the potential's cell as it was.", "In our tests the cohesive energies of 22 transition metals missed by 0.4 eV per atom on average, and a compound carries its elements' errors in proportion.", "The states at the Fermi level are averaged over about 0.1 eV.", "A label such as Ni1 counts that element's sites, in the structure's order.", "The formation energy is relative to hcp Y (ferromagnetic in r²SCAN, unlike the real metal; the moments lower that metal by about 40 meV per Y atom), ferromagnetic fcc Ni and tetragonal In.", "Our list of phases has no other structure of this formula, so none was compared."], "values": {"formation_energy_eV_per_atom": -0.375, "energy_above_hull_meV_per_atom": 87, "cohesive_energy_eV_per_atom": 4.16, "band_gap_eV": 0.0, "states_at_fermi_level_per_eV_per_atom": 0.59, "unenhanced_sommerfeld_coefficient_mJ_per_K2_per_mol_of_atoms": 1.39, "density_g_per_cm3": 7.77, "volume_Å3_per_atom": 17.98, "magnetic_order": "none", "dimensions_of_bonding": 3, "is_polar": false, "nearest_neighbours_Å": {"Ni–In": 2.59, "Ni–Ni": 2.59, "Y–Ni": 2.69}, "neighbours": {"Y": "5 Ni (2 at 2.69, 1 at 2.91 and 2 at 3.08 Å), 7 In at 3.19 to 3.53 Å and 3 Y (1 at 3.55 and 2 at 3.67 Å) [2 more Ni at 3.53 Å]", "Ni1": "3 In (2 at 2.59 and 1 at 2.67 Å), 4 Ni (2 at 2.59 and 2 at 2.90 Å) and 2 Y at 2.69 Å", "Ni2": "2 Ni at 2.59 Å, 5 In (1 at 2.61, 2 at 2.65 and 2 at 2.76 Å) and 3 Y (1 at 2.91 and 2 at 3.08 Å)", "In1": "6 Ni (4 at 2.59 and 2 at 2.61 Å) and 6 Y (2 at 3.28 and 4 at 3.40 Å) [distorted icosahedron]", "In2": "5 Ni (2 at 2.65, 1 at 2.67 and 2 at 2.76 Å), 4 In (2 at 2.90 and 2 at 3.38 Å) and 2 Y at 3.19 Å"}, "lowest_mixture_of_other_formulas": [{"formula": "YNiIn2", "space_group": "Cmcm", "share_of_atoms": 0.444, "formation_energy_eV_per_atom": -0.535, "structure_is_from": "the Materials Project"}, {"formula": "YNi4In", "space_group": "F-43m", "share_of_atoms": 0.333, "formation_energy_eV_per_atom": -0.362, "structure_is_by_analogy": true}, {"formula": "YNi2In", "space_group": "Pmma", "share_of_atoms": 0.222, "formation_energy_eV_per_atom": -0.466, "structure_is_by_analogy": true}], "energy_above_that_mixture_meV_per_atom": 87}, "structure": {"cell": {"a": 5.798, "b": 16.595, "c": 6.727}, "sites": [["Y", "8f", 0, 0.1016, 0.4174], ["Ni", "8e", 0.25, 0.4197, 0.25], ["Ni", "8f", 0, 0.1573, 0.0071], ["In", "4a", 0, 0, 0], ["In", "8e", 0.25, 0.2591, 0.25]], "relaxed_in": "r²SCAN", "before_relaxation": {"source": "a guess, made by putting other elements into a known structure and scaling its cell", "space_group": "Cmce", "cell": {"a": 5.663, "b": 15.77, "c": 7.238}, "sites": [["Y", "8f", 0, 0.1049, 0.4138], ["Ni", "8e", 0.25, 0.4295, 0.25], ["Ni", "8f", 0, 0.172, 0.012], ["In", "4a", 0, 0, 0], ["In", "8e", 0.25, 0.2667, 0.25]]}}, "notes_on_the_results": {"notes": ["DFT reaches this structure both by itself and after a learned potential has taken the relaxation's first steps. No distortion of lower symmetry was looked for, except any that an order of spins or orbitals brings, so the crystal may be unstable against one.", "No lower state came from starting with parallel or opposed spins."]}, "run_times": {"relaxation_and_ground_state": ["The learned potential PET-OMat, first guess at the structure, which DFT may not use (18 atoms): 8 s on 4 vCPUs (AMD EPYC).", "r²SCAN single point, 4 runs (18 atoms): from 20 s (120 k-points, light settings) to 41 s (36 k-points, spin-polarised) on 4 vCPUs (Intel Xeon), summing to 2.0 min.", "r²SCAN single point, 9 runs: from 15 s (18 atoms, 120 k-points, spin-polarised, light settings) to 2.7 min (36 atoms, 72 k-points, spin-polarised, light settings) on 16 vCPUs (Intel Xeon), summing to 5.9 min.", "r²SCAN relaxation, 3 runs (18 atoms): from 5 s (48 k-points, 2 steps) to 16 s (144 k-points, 5 steps) on 16 vCPUs, summing to 30 s.", "r²SCAN single point with band energies (18 atoms, 144 k-points, bands at 134 k-points): 30 s on 16 vCPUs (Intel Xeon).", "Together these used 2.0 vCPU-hours."]}}